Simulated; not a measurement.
{"formula": "PbMnCl6", "space_group": "C2/c", "property": "refractive index and optical absorption", "method": {"name": "r²SCAN+U+rVV10 by independent particles, moved to HSE06's gap, without excitons, local fields, phonons or spin–orbit coupling", "program": "dft", "known_error": "We have no test on magnets, and in our tests on 54 other crystals with direct gaps over 1.2 eV, it missed the refractive index measured below the gap by 3% on average."}, "notes": ["In a magnet one shift for all transitions is crude, and those within an ion's own shell, which colour many such crystals, are missing. If p, d or f levels of Pb form a band edge, spin–orbit coupling mixes them, which can brighten a weak or forbidden transition, though not one that parity forbids, and can shrink the spread between polarisations.", "The onsets share the error of HSE06's gap. In our tests on 44 magnetic insulators of 3d metals, HSE06 missed the measured gap, mostly an edge of absorption, by 0.7 eV on average, and was usually too wide.", "Coordinates of k are in the reciprocal axes of the conventional cell.", "The remaining notes are on the crystal's structure and ground state.", "In our tests on five chlorides and bromides, the gap in r²SCAN with a U was up to 1.5 eV too narrow.", "r²SCAN+U+rVV10 can choose the wrong magnetic order, or give one to a crystal that really has none."], "caution": "Some of these results are doubtful; see the notes after them.", "structure": {"cell": {"a": 9.277, "b": 8.373, "c": 10.065, "beta": 92.57}, "sites": [["Pb", "4e", 0, 0.5499, 0.25], ["Mn", "4c", 0.25, 0.25, 0], ["Cl", "8f", 0.0201, 0.1837, 0.9296], ["Cl", "8f", 0.188, 0.5141, 0.0031], ["Cl", "8f", 0.1933, 0.2196, 0.2175]], "relaxed_in": "r²SCAN+U+rVV10 (U = 1.7 eV on Mn)", "starting_structure": "a guess, made by putting other elements into another crystal's structure, and relaxing or resizing it with learned potentials"}, "values": {"refractive_index_at_long_wavelengths": 2.3, "electronic_permittivity": 5.28, "refractive_index_at_589_nm": 2.84, "refractive_index_at_589_nm_by_polarisation": {"at 14° from c": 2.64, "at 17° from a": 2.79, "along b": 3.08}, "birefringence_at_long_wavelengths": 0.053, "birefringence_at_589_nm": 0.437, "abbe_number": null, "onset_of_direct_absorption_at_1_per_μm_eV": 2.07, "onset_above_band_gap_eV": 0.13, "onset_of_direct_absorption_at_10_per_μm_eV": 2.38, "direct_absorption_at_589_nm_per_μm": 1.8, "efficiency_of_an_ideal_solar_cell_0.5_μm_thick_by_direct_absorption_percent": 20.1}, "ground_state": {"method": "r²SCAN+U+rVV10", "program": "dft", "energy_above_hull_meV_per_atom": 15, "magnetic_order": "ferromagnetic"}, "notes_on_the_results": {"notes": ["Every transition is moved up by 0.77 eV, which makes the least direct gap 2.01 eV, as in HSE06. The band gap in HSE06 is 1.94 eV, and without phonons nothing is absorbed between the two.", "The transition across r²SCAN+U+rVV10's least direct gap, at a point near k = (0.08, 0, −0.08), is weak: its Kane energy 2|p|²/m is 0.11 eV, as a mean over polarisations. The first transition at that point whose mean Kane energy is 1 eV or more lies 2.18 eV higher.", "Some polarisation reaches 1 per μm at 2.03 eV, and at 2.17 eV all of them do, a spread of 0.14 eV. The first polarisation lies at 21° from a and the last at 6° from c, 77° apart.", "Up to 9 eV, the mean ε₂, smoothed by 0.1 eV, has peaks of 5.2 at 2.6 eV, 5.1 at 4.8 eV and 7.4 at 6.8 eV.", "Light of 589 nm lies above the direct gap, so the index there is the real part of a complex one, which we haven't tested and which can change fast with the wavelength. The mean index rises by 0.2503 from 656 to 486 nm, for an Abbe number of 7.4, which doesn't count, since the crystal absorbs at or near those wavelengths.", "Sunlight (AM1.5G) offers 16.0 mA/cm² above the band gap of 1.94 eV, of which a film 500 nm thick on a mirror, with no reflection at its front, absorbs 13.3 by direct transitions. With only the radiative loss of a perfect absorber with that gap, a film's efficiency would be 20.1%."]}, "run_times": {"this_property": ["HSE06 single point with band energies (16 atoms, 18 k-points, bands at 7 k-points, spin-polarised): 68 s on 16 vCPUs (AMD EPYC).", "r²SCAN+U+rVV10 single point with independent-particle optics (16 atoms, 100 k-points, 50-point k-mesh for the optics, 156 bands, k·p interpolation between the k-points, spin-polarised): 53 s on 16 vCPUs (AMD EPYC).", "r²SCAN+U+rVV10 single point with independent-particle optics (16 atoms, 100 k-points, 1 k-point for the optics, 34 empty bands, spin-polarised): 44 s on 16 vCPUs (AMD EPYC).", "Together these used 44 vCPU-minutes."]}}